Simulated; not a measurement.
{"formula": "CsKIn2Cl4", "space_group": "P2/m", "property": "electric field gradients and quadrupole couplings", "method": {"name": "r²SCAN+rVV10", "program": "dft", "known_error": "In our tests on 74 crystals, 83 quadrupole couplings of various elements lay typically 10% from the measured ones, and within 25% four times in five, though small ones can be far off."}, "notes": ["The gradients are for atoms at rest. Vzz is the tensor's principal value of largest size. A coupling is the size of eQVzz/h, for the isotope's tabulated quadrupole moment Q (Stone, IAEA, INDC(NDS)-0833, 2021). A site's number counts its element's sites in the structure's order.", "Spin–orbit coupling is left out, which can move the gradients at and beside In. In our tests it moved some heavy elements' by next to nothing, and Bi's in Bi₂Se₃ by over half.", "The remaining notes are on the crystal's structure and ground state.", "The gap of a halide in r²SCAN+rVV10 is typically 25 to 35% too narrow, by our tests."], "caution": "Some of these results are doubtful; see the notes after them.", "structure": {"cell": {"a": 7.868, "b": 4.582, "c": 7.999, "beta": 109.57}, "sites": [["Cs", "1a", 0, 0, 0], ["K", "1f", 0, 0.5, 0.5], ["In", "1e", 0.5, 0.5, 0], ["In", "1g", 0.5, 0, 0.5], ["Cl", "2m", 0.2525, 0, 0.7378], ["Cl", "2n", 0.2626, 0.5, 0.2692]], "relaxed_in": "r²SCAN+rVV10", "starting_structure": "a calculated one from the Alexandria database"}, "values": {"sites": {"Cs": {"Vzz_1e21_V_per_m2": -2.63, "asymmetry": 0.87, "isotope": "133Cs", "quadrupole_coupling_size_MHz": 0.218, "highest_NQR_line_MHz": 0.043}, "K": {"Vzz_1e21_V_per_m2": 0.47, "asymmetry": 0.83, "isotope": "39K", "quadrupole_coupling_size_MHz": 0.692, "highest_NQR_line_MHz": 0.384}, "In1": {"Vzz_1e21_V_per_m2": -0.75, "asymmetry": 0.98, "isotope": "115In", "quadrupole_coupling_size_MHz": 14.0, "highest_NQR_line_MHz": 2.14}, "In2": {"Vzz_1e21_V_per_m2": -0.68, "asymmetry": 0.36, "isotope": "115In", "quadrupole_coupling_size_MHz": 12.8, "highest_NQR_line_MHz": 2.11}, "Cl1": {"Vzz_1e21_V_per_m2": -1.39, "asymmetry": 0.13, "Vzz_axis": "along its bonds to Cs and In", "isotope": "35Cl", "quadrupole_coupling_size_MHz": 2.74, "highest_NQR_line_MHz": 1.38}, "Cl2": {"Vzz_1e21_V_per_m2": 1.36, "asymmetry": 0.12, "Vzz_axis": "along its bonds to In and K", "isotope": "35Cl", "quadrupole_coupling_size_MHz": 2.69, "highest_NQR_line_MHz": 1.35}}}, "ground_state": {"method": "r²SCAN+rVV10", "program": "dft", "energy_above_hull_meV_per_atom": 125, "magnetic_order": "none"}, "notes_on_the_results": {"notes": ["By Löwdin's projections, Cl1's p orbital along the axis of Vzz holds 1.83 electrons, and the two across it 1.86 each on average; Cl2's p orbital along the axis of Vzz holds 1.85 electrons, and the two across it 1.82 each on average. These counts move charge from anions to cations, so they compare only between sites with like neighbours, and to about 0.03 electron. In our tests an imbalance of under 0.2 electron followed the gradient poorly.", "Where the asymmetry is near 1, Vzz's sign and axis say little."]}, "run_times": {"this_property": ["r²SCAN+rVV10 single point with electric field gradients (8 atoms, 128 k-points): 30 s on 4 vCPUs (Intel Xeon).", "r²SCAN+rVV10 single point (8 atoms, 128 k-points): 45 s on 4 vCPUs (Intel Xeon).", "Together these used 5.0 vCPU-minutes."]}}